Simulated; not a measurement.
{"series": "added F (1/2 for each (1×1) cell), on bare fcc (110) faces of the class: metal", "what_changes": "the material, and with it the slab's cell and thickness", "about": "These values are gathered from the members' own records, and the series may have further members that aren't given here. A pair of members is compared in the methods that have both. The methods disagree on it if two put it in opposite orders, each by more than any stated margin, and it's otherwise too close to tell if one is within that margin. Signs are counted likewise. A percentage is null where the mean size is within the margin. Agreement between methods doesn't show that they're right.", "quantities": [{"quantity": "the mean energy of 1/2 F₂(g) → F(surface), in eV", "methods_and_checks": ["r²SCAN+rVV10, on the lowest structures that a search on learned potentials and DFT's relaxations found. A mean or a change counts from the starting surface. RPBE and rev-vdW-DF2 are single points on the r²SCAN+rVV10 structures and lattice, and of those only rev-vdW-DF2 has dispersion. The cell keeps the untreated lattice, so a modified layer can be strained. Energies have no zero-point, thermal or spin–orbit terms, and none is a barrier. Against measurements, r²SCAN+rVV10 overbound atoms on metals by a mean 12% of their bonds (28% for halogens), where RPBE erred by 5%, and its shifts of levels were off by 38%. Both missed our marks."], "members": [{"member": "bare Al(110), at 4.4 per nm²", "note": "Back bonds broken in the cell: 7. Added atoms that lie beneath a neighbour: 2. Atoms other than H, N, O, S and halogens that lie over 1.2 Å from the starting places that they best match: 1 Al (up to 6.1 Å; 1 lifted by over 1.5 Å, and at most 2.9).", "r²SCAN+rVV10": -4.72, "RPBE": -4.27, "rev-vdW-DF2": -4.51}, {"member": "bare Cu(110), at 5.6 per nm²", "note": "The added atoms lie on the surface, and break none of its back bonds.", "r²SCAN+rVV10": -3.45, "RPBE": -2.84, "rev-vdW-DF2": -3.11}], "agreement": {"margin": 0.03, "all methods": {"on_each_member's_sign": {"agree": 2, "disagree": 0}, "on_each_pair's_order": {"agree": 1, "disagree": 0}}, "RPBE against r²SCAN+rVV10": {"on_each_member's_sign": {"agree": 2, "disagree": 0}, "on_each_pair's_order": {"agree": 1, "disagree": 0}, "mean_difference": 0.53, "mean_absolute_difference_as_percent_of_the_mean_size": 13.0, "mean_absolute_difference_in_changes_between_members_as_percent_of_their_mean_size": 12.6}, "rev-vdW-DF2 against r²SCAN+rVV10": {"on_each_member's_sign": {"agree": 2, "disagree": 0}, "on_each_pair's_order": {"agree": 1, "disagree": 0}, "mean_difference": 0.275, "mean_absolute_difference_as_percent_of_the_mean_size": 6.7, "mean_absolute_difference_in_changes_between_members_as_percent_of_their_mean_size": 10.2}}}, {"quantity": "the change of the work function, in eV", "methods_and_checks": [{"for": ["bare Al(110), at 4.4 per nm²"], "about": "r²SCAN+rVV10, on the lowest structures that a search on learned potentials and DFT's relaxations found. A mean or a change counts from the starting surface. RPBE and rev-vdW-DF2 are single points on the r²SCAN+rVV10 structures and lattice, and of those only rev-vdW-DF2 has dispersion. The cell keeps the untreated lattice, so a modified layer can be strained. Energies have no zero-point, thermal or spin–orbit terms, and none is a barrier. Against measurements, r²SCAN+rVV10 overbound atoms on metals by a mean 12% of their bonds (28% for halogens), where RPBE erred by 5%, and its shifts of levels were off by 38%. Both missed our marks. A rebuilt layer's shift of levels depends on the structure that its search ended in, which all the methods share. In 76 such layers a second search moved it by a mean 22% (0.24 eV) in r²SCAN+rVV10, and by up to 2 eV, with a change of sign. It moved 78 plain overlayers' shifts by a mean 4%, and seven of those by 0.05 to 0.5 eV."}, {"for": ["bare Cu(110), at 5.6 per nm²"], "about": "r²SCAN+rVV10, on the lowest structures that a search on learned potentials and DFT's relaxations found. A mean or a change counts from the starting surface. RPBE and rev-vdW-DF2 are single points on the r²SCAN+rVV10 structures and lattice, and of those only rev-vdW-DF2 has dispersion. The cell keeps the untreated lattice, so a modified layer can be strained. Energies have no zero-point, thermal or spin–orbit terms, and none is a barrier. Against measurements, r²SCAN+rVV10 overbound atoms on metals by a mean 12% of their bonds (28% for halogens), where RPBE erred by 5%, and its shifts of levels were off by 38%. Both missed our marks."}], "members": [{"member": "bare Al(110), at 4.4 per nm²", "r²SCAN+rVV10": 0.78, "RPBE": 0.78, "rev-vdW-DF2": 0.78}, {"member": "bare Cu(110), at 5.6 per nm²", "r²SCAN+rVV10": 1.92, "RPBE": 1.85, "rev-vdW-DF2": 1.83}], "agreement": {"margin": 0.03, "all methods": {"on_each_member's_sign": {"agree": 2, "disagree": 0}, "on_each_pair's_order": {"agree": 1, "disagree": 0}}, "RPBE against r²SCAN+rVV10": {"on_each_member's_sign": {"agree": 2, "disagree": 0}, "on_each_pair's_order": {"agree": 1, "disagree": 0}, "mean_difference": -0.035, "mean_absolute_difference_as_percent_of_the_mean_size": 2.6, "mean_absolute_difference_in_changes_between_members_as_percent_of_their_mean_size": 6.1}, "rev-vdW-DF2 against r²SCAN+rVV10": {"on_each_member's_sign": {"agree": 2, "disagree": 0}, "on_each_pair's_order": {"agree": 1, "disagree": 0}, "mean_difference": -0.045, "mean_absolute_difference_as_percent_of_the_mean_size": 3.3, "mean_absolute_difference_in_changes_between_members_as_percent_of_their_mean_size": 7.9}}}]}